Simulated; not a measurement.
{"formula": "LaPO4", "space_group": "P2_1/c", "property": "the elastic constants, and the bulk, shear and Young's moduli", "method": {"name": "small strains, starting from the crystal as relaxed in SCAN", "program": "VASP 6.6.1", "run_in": "SCAN", "as_run": ["VASP strained the relaxed crystal, in SCAN."], "in_general": "The cell is strained slightly along each independent direction, its atoms are relaxed, and the elastic constants are read from the stresses, in the ground state's own method and magnetic order. The moduli are Hill's means for a dense polycrystal at 0 K. They say how a perfect crystal gives at first, and nothing of when it yields or breaks. Our DFT code, VASP or ABINIT gives the forces and stresses, and our own scripts fit the constants to them. Outside our DFT code they also relax the atoms, and they correct VASP's stress for its cutoff."}, "notes": ["VASP strained the relaxed crystal, in SCAN."], "caution": "Some of these results are doubtful; see the notes after them.", "values": {"bulk_modulus_in_GPa": null, "shear_modulus_in_GPa": null, "Young's_modulus_in_GPa": null}, "structure": {"cell": {"a": 6.491, "b": 7.082, "c": 8.281, "beta": 126.39}, "sites": [["La", "4e", 0.1819, 0.1604, 0.2832], ["P", "4e", 0.3068, 0.6643, 0.1948], ["O", "4e", 0.1141, 0.6701, 0.6191], ["O", "4e", 0.1975, 0.5078, 0.2521], ["O", "4e", 0.3271, 0.6081, 0.0253], ["O", "4e", 0.4197, 0.2172, 0.1308]], "relaxed_in": "SCAN", "starting_structure": "a measured one from the Crystallography Open Database"}, "notes_on_the_results": {"notes": ["Stiffness: no reliable result. Two cells with opposite strains lie on average 0.07 meV per atom lower than they would if their stress were linear in the strain, so the stresses give no reliable elastic constants. That happens where the atoms are about to shift off their places, and any strain of that kind tips them.", "A linear fit to the stresses all the same gives, in GPa, C₁₁ = 256, C₁₂ = 70.0, C₁₃ = 69.1, C₂₂ = 203, C₂₃ = 68.8, C₃₃ = 175, C₄₄ = 46.8, C₅₅ = 39.7, C₆₆ = 49.5, C₁₅ = −5.7, C₂₅ = −20.8, C₃₅ = −21.2, C₄₆ = −11.0 (atoms relaxed under strains of about 1%, x along a and y in the plane of a and b). Hill's mean of those gives a bulk modulus of 112 GPa and a shear modulus of 52.5 GPa. These numbers may be far off, and don't count as results."]}, "run_times": {"this_calculation": ["The learned potential PET-OMat, finite-difference Hessian to precondition DFT's relaxation, 9 runs (24 atoms): 12 to 16 s each on 4 vCPUs, summing to 2.1 min.", "VASP, SCAN relaxation in a fixed cell for the elastic constants, 9 runs (24 atoms, 60 k-points): from 26 min (9 steps) to 94 min (15 steps) on 16 vCPUs, summing to 7.4 h.", "Together these used 118 vCPU-hours."]}}